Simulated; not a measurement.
{"subject": "Diffusion of one C adatom on Os(0001)", "series": ["Adatoms on Os(0001), in which the adatom changes", "C adatoms on metals' close-packed faces, in which the substrate's metal changes"], "substrate": "The cell has Os₆₄ and one adatom, in 10.92 × 10.92 Å at 60°, and is 22.0 Å high. It was cut from the hcp crystal (a = 2.731 Å in r²SCAN+rVV10, and r²SCAN+rVV10's c/a of 1.578), with close-packed rows along x, and its lowest 32 atoms are held. The clean slab was relaxed in each semilocal method, also from one random shake, which found nothing lower by over 0.02 eV. No other reconstruction was tried, whatever the real face does.", "method": {"r²SCAN+rVV10": "Plane-wave PAW in the DFT code, with a cutoff of 570 eV (the middle of a smooth one), 3 × 3 k-points centred on Γ, Gaussian smearing of 0.15 eV extrapolated to zero, and a dipole correction. Sites and saddles were run without spin, unless a test of each found a lower magnetic state. Each site and saddle is converged to 0.03 eV/Å on DFT's own forces, and each saddle's DFT curvature along its path is negative or nearly zero, unless a doubt says otherwise. Forces had an SCF tolerance of 1e-6 eV an atom, which is looser than the default. Each energy had the default, and the program's search for lower electronic states.", "PBEsol": "Converged in the same way at its own lattice constant (-0.1%), with a cutoff of 420 eV. Its points began at r²SCAN+rVV10's, and it had no search of its own for other sites or paths.", "RPBE": "Converged in the same way at its own lattice constant (+1.2%), with a cutoff of 420 eV. Its points began at r²SCAN+rVV10's, and it had no search of its own for other sites or paths.", "search": "The learned potential PET-MAD-S v1.6.0 and then PET-OMAD-S v1.0.0, corrected to this case's 11 r²SCAN+rVV10 points, proposed the structures. From 6 unlike places it found 2 sites and traced 2 paths between sites. Exchange with the surface's atoms isn't covered. Every energy here is DFT's, but which sites a saddle joins, and the stability of each point in other directions, rest on that corrected potential.", "left_out": "The energies have no zero-point or thermal part, and no spin–orbit coupling. The cell is neutral, and the surface has no defects but those named."}, "known_errors": ["Against 87 measured barriers on flat faces, mostly of metals, r²SCAN+rVV10's median error is 26% (0.08 eV), more often too high than too low, which misses our mark of 20%. Between cases that share an adatom or a substrate and differ by over 0.1 eV, it has the right order in 169 of 186 pairs, with a mean error of 47% of the mean difference. The measurements have errors too, and those of different laboratories sometimes differ severalfold. On the 67 that all three have, the median errors are 25% in r²SCAN+rVV10, 26% in PBEsol and 19% in RPBE.", "Against 26 measured adsorption energies of metal atoms, nearly all on metals, r²SCAN+rVV10's median error is 26% (0.53 eV; always guessing the measured median gives 15%), and it binds too strongly in 21. That misses our mark of 10%.", "A harder search from other starts, begun on another potential, was made for 24 random cases of this sort. It changed none of 31 barriers by over 0.03 eV, and 2 more had a value in only one of the searches. Rearranged structures are only met by chance, and it met one over 0.1 eV below the usual search's lowest in 1 of those cases. In one its lowest site was 1.6 eV (20%) higher.", "In 15 random cases on flat metals, two more layers with a finer k-mesh and more vacuum changed barriers by a mean of 0.01 eV (2% of their mean size) and at most 0.03 eV, and adsorption energies by a mean of 0.04 eV (1% or less of their mean size) and at most 0.14 eV. In 1 case the larger cell gave no barrier. In one more the two cells' lowest sites were unlike structures, 2.8 eV apart.", "In 11 random cases on flat metals, a wider cell changed barriers by a mean of 0.01 eV (3% of their mean size) and at most 0.07 eV, and adsorption energies by a mean of 0.04 eV (1% of their mean size) and at most 0.11 eV. In one more the two cells' lowest sites were unlike structures, 1.1 eV apart."], "meanings": "An adsorption energy is from the clean slab and the free atom, and is negative where the atom binds. A barrier for hopping is the highest saddle on the lowest route that was found from the adatom's lowest site to a copy of it, less that site's energy. A structure counts as rearranged, and not as a site, if an atom of the slab has left its place, or if the adatom lies over 2 Å below where it would touch the slab from above (by covalent radii).", "energies_eV": {"barrier for hopping, in the easiest direction": {"r²SCAN+rVV10": 0.908, "PBEsol": 0.915, "RPBE": 0.845}, "adsorption energy": {"r²SCAN+rVV10": -7.697, "PBEsol": -8.261, "RPBE": -7.317}}, "agreement_between_methods": ["The barrier for hopping spans 0.070 eV among these 3 methods, or 8% of their mean size.", "The adsorption energy spans 0.944 eV among these 3 methods, or 12% of their mean size.", "They agree on the sign of each energy that more than one of them gives."], "rates_per_second": {"about": "At 25, 100, 250 and 400 °C, for crossing one copy of that saddle from the site that its barrier counts from, by transition-state theory with no tunnelling or recrossing. Every method takes r²SCAN+rVV10's prefactors, which treat the adatom alone, on a held slab, as a quantum harmonic oscillator. The prefactors haven't been checked against measurements, and an error of 0.1 eV in a barrier changes a rate 49-fold at 25 °C and 5.6-fold at 400 °C.", "hopping, in the easiest direction": {"prefactor": "1.4e13, 1.3e13, 1.3e13, 1.3e13 (from vibrations of 16.0, 16.0 and 18.7 THz at the site, and 19.4 and 20.1 THz across the saddle)", "r²SCAN+rVV10": "6.1e-3, 7.2e0, 2.3e4, 2.0e6", "PBEsol": "4.7e-3, 5.8e0, 2.0e4, 1.8e6", "RPBE": "7.1e-2, 5.1e1, 9.2e4, 5.9e6", "fastest_over_slowest": "15, 8.8, 4.7, 3.3"}}, "routes_in_r²SCAN+rVV10": {"barrier for hopping, in the easiest direction": "Routes of this height span the whole plane. On the corrected potential one of them has 2 moves, of 1.6 and 1.6 Å, and advances by (2.7, 0.0) Å."}, "sites_and_saddles_in_r²SCAN+rVV10": {"lowest site": {"place": "an hcp hollow (above an atom of the second layer)", "nearest_neighbours_A": "3 Os at 1.96", "height_over_the_clean_slab's_outermost_atom_A": 1.08, "most_displaced_atom_of_the_slab": "Os, by 0.11 Å", "adatom's_Bader_charge_e": -0.76, "adatom's_Hirshfeld_moment_muB": 0.0, "change_in_the_work_function_eV": 0.03, "atoms_around_the_adatom_A": "C 0.00 0.00 0.00; Os -1.45 -0.83 -1.02; Os 0.00 1.67 -1.02; Os 1.45 -0.83 -1.02; Os 0.00 0.00 -3.20; Os -2.79 1.61 -1.09; Os 2.79 1.61 -1.09; Os 0.00 -3.22 -1.09; Os -1.36 2.36 -3.17; Os 1.36 2.36 -3.17; Os -1.36 -2.36 -3.17; Os 2.73 0.00 -3.17; Os 1.36 -2.36 -3.17; Os -2.73 0.00 -3.17"}, "saddle of the hop": {"energy_over_the_lowest_site_eV": 0.908, "place": "0.2 Å from a bridge", "nearest_neighbours_A": "2 Os at 1.88", "height_over_the_clean_slab's_outermost_atom_A": 1.21, "most_displaced_atom_of_the_slab": "Os, by 0.16 Å", "adatom's_Bader_charge_e": -0.7, "adatom's_Hirshfeld_moment_muB": 0.0, "change_in_the_work_function_eV": 0.04, "adatom's_rough_share_of_the_motion_along_the_path": 0.96, "atoms_around_the_adatom_A": "C 0.00 0.00 0.00; Os 1.50 0.20 -1.12; Os -1.50 0.20 -1.12; Os 0.00 -2.15 -1.16; Os 0.00 2.67 -1.19; Os 0.00 1.03 -3.31; Os -2.76 -2.14 -1.22; Os 2.76 -2.14 -1.22; Os -1.37 -1.33 -3.29; Os 1.37 -1.33 -3.29; Os -2.74 2.62 -1.22; Os 2.74 2.62 -1.22"}, "other site 1": {"energy_over_the_lowest_site_eV": 0.717, "place": "an fcc hollow (above no atom of the second layer)", "nearest_neighbours_A": "3 Os at 1.96", "height_over_the_clean_slab's_outermost_atom_A": 1.14, "most_displaced_atom_of_the_slab": "Os, by 0.13 Å", "adatom's_Bader_charge_e": -0.76, "adatom's_Hirshfeld_moment_muB": 0.0, "change_in_the_work_function_eV": 0.04, "atoms_around_the_adatom_A": "C 0.00 0.00 0.00; Os 0.00 -1.66 -1.04; Os -1.44 0.83 -1.04; Os 1.44 0.83 -1.04; Os -2.78 -1.60 -1.14; Os 2.78 -1.60 -1.14; Os 0.00 3.21 -1.14; Os -1.36 -0.79 -3.22; Os 0.00 1.57 -3.22; Os 1.36 -0.79 -3.22"}}, "clean_surface": {"work_function_eV": {"r²SCAN+rVV10": 5.48, "PBEsol": 5.47, "RPBE": 5.2}, "top_layer's_d_band_centre_from_the_Fermi_level_eV": {"r²SCAN+rVV10": {"Os": -1.7}}}, "free_atom": {"moment_muB": {"r²SCAN+rVV10": 2.0, "PBEsol": 2.0, "RPBE": 2.0}}, "run_times": ["r²SCAN+rVV10 relaxation of a bulk metal in the DFT code (2 atoms): 18 s on 8 vCPUs (AMD EPYC).", "r²SCAN+rVV10 relaxation of a clean slab (64 atoms): 483 s on 16 vCPUs (AMD EPYC).", "search for sites and paths on the learned potential PET-MAD-S v1.6.0 (65 atoms): 60 s on 8 vCPUs (Intel Xeon).", "r²SCAN+rVV10 single points that steer the search in the DFT code (65 atoms): 19 s on one H100.", "search for sites and paths on the learned potential PET-OMAD-S v1.0.0, corrected to the DFT points so far, 3 runs (65 atoms): 98 to 122 s each on 8 vCPUs (AMD EPYC, Intel Xeon).", "r²SCAN+rVV10 points that settle a minimum, and its search for lower states, in the DFT code, 2 runs (65 atoms): 41 to 42 s each on one H100.", "r²SCAN+rVV10 points that settle a saddle, and its search for lower states, in the DFT code (65 atoms): 47 s on one H100.", "r²SCAN+rVV10 single point of a clean slab, with the search for lower states, in the DFT code (64 atoms): 1,715 s on 16 vCPUs (Intel Xeon).", "r²SCAN+rVV10 states of a free atom in the DFT code (1 atoms): 98 s on 8 vCPUs (Intel Xeon).", "r²SCAN+rVV10 single points for the adatom's vibrations in the DFT code, 2 runs (65 atoms): 28 to 30 s each on one H100.", "PBEsol relaxation of a bulk metal in the DFT code (2 atoms): 9 s on 8 vCPUs (AMD EPYC).", "PBEsol relaxation of a clean slab, 2 runs (64 atoms): 23 to 319 s each on 16 vCPUs (AMD EPYC).", "PBEsol single point of a clean slab, with the search for lower states, in the DFT code (64 atoms): 318 s on 16 vCPUs (AMD EPYC).", "PBEsol states of a free atom in the DFT code (1 atoms): 39 s on 8 vCPUs (AMD EPYC).", "PBEsol points that settle a minimum, and its search for lower states, in the DFT code (65 atoms): 26 s on one H100.", "PBEsol points that settle a saddle, and its search for lower states, in the DFT code (65 atoms): 28 s on one H100.", "RPBE relaxation of a bulk metal in the DFT code (2 atoms): 9 s on 8 vCPUs (AMD EPYC).", "RPBE relaxation of a clean slab, 2 runs (64 atoms): 32 to 323 s each on 16 vCPUs (AMD EPYC).", "RPBE single point of a clean slab, with the search for lower states, in the DFT code (64 atoms): 361 s on 16 vCPUs (AMD EPYC).", "RPBE states of a free atom in the DFT code (1 atoms): 84 s on 8 vCPUs (AMD EPYC 9755).", "RPBE points that settle a minimum, and its search for lower states, in the DFT code (65 atoms): 54 s on one H100.", "RPBE points that settle a saddle, and its search for lower states, in the DFT code (65 atoms): 66 s on one H100."]}